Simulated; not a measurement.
{"formula": "BaPtSn4", "space_group": "Cmcm", "property": "Bader charges", "method": {"name": "r²SCAN, with Bader's analysis of the density", "program": "our DFT code", "known_error": "In our tests on over 100 crystals, our DFT code's and VASP's mean charges of an element differed by 0.01 e in the median, and by about 0.3 e at most, in perchlorates, where our DFT code's match a calculation with all the electrons."}, "notes": ["Sites are numbered by element in the order of the structure's list, and are given only where an element's atoms differ by 0.05 e or more.", "A Bader charge is not an oxidation state: in a salt it's usually smaller, and in an alloy it also counts how the atoms share the space.", "Our own script averages the atoms' charges, and gives any maximum of the density on a bond between two like atoms of a non-metal or metalloid to those atoms.", "Electrons between the atoms, as in an electride, count as an atom's unless the density has a maximum there.", "The values leave out spin–orbit coupling.", "The remaining notes are on the crystal's structure and ground state.", "r²SCAN puts grey tin, the reference for Sn, about 0.1 eV per atom too far below white tin, the metal (against the real difference in Mehl et al., arXiv:2010.07168). So a metal's formation energy can be about 0.1 eV too high for each Sn atom, as our fit to measured intermetallics also finds, with a wide scatter. That changes its energy above the hull only where elemental Sn is a competing phase."], "values": {"mean_charges_e": {"Ba": 1.2, "Pt": -1.31, "Sn": 0.03}, "charges_of_unlike_sites_e": {"Sn1": -0.35, "Sn2": 0.04, "Sn3": 0.21}, "mean_basin_volumes_Å3": {"Ba": 26.6, "Pt": 25.6, "Sn": 27.1}}, "structure": {"cell": {"a": 4.643, "b": 18.679, "c": 7.409}, "sites": [["Ba", "4c", 0, 0.383, 0.25], ["Pt", "4c", 0, 0.7113, 0.25], ["Sn", "4a", 0, 0, 0], ["Sn", "4c", 0, 0.5677, 0.25], ["Sn", "8f", 0, 0.1906, 0.0411]], "relaxed_in": "r²SCAN", "starting_structure": "a calculated one from the Alexandria database"}, "ground_state": {"method": "r²SCAN", "program": "our DFT code", "energy_above_hull_meV_per_atom": 92, "magnetic_order": "none"}, "run_times": {"this_property": ["Our DFT code, r²SCAN single point with Bader charges (12 atoms, 360 k-points): 22 s on 16 vCPUs (AMD EPYC)."]}}